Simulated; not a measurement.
{"formula": "BaBe(PO4)F", "space_group": "Cc", "property": "surface energy and band edges", "of": {"face": "(1 1 -1)", "terminations": ["half a plane of Ba, with BeOF at 0.78 Å beneath it as cut", "half a plane of Ba, with O at 0.49 Å beneath it as cut"]}, "method": {"name": "r²SCAN on a slab", "program": "dft"}, "notes": ["The cut leaves half of one plane on each side, and a face that ends in a whole plane can have very different values.", "The cut breaks 11.7 Ba–O (2.76 to 2.97 Å), 5.9 Ba–F (2.85 to 3.02 Å) and 2.3 Be–O (1.61 Å) bonds per nm², for the two new faces together.", "The slab's two sides differ, so its energy and stress are their means, and any pair of numbers is in the order of the terminations.", "The slab is bare and stoichiometric. A learned potential (PET-OMat) chose its cut.", "The remaining notes are on the crystal's structure and ground state.", "The gap in r²SCAN is typically 20 to 30% too narrow, by our tests."], "caution": "Some of these results are doubtful; see the notes after them.", "values": {"mean_surface_energy_J_per_m2": null, "ionisation_energy_eV": null, "electron_affinity_eV": null}, "structure": {"cell": {"a": 6.888, "b": 6.891, "c": 9.053, "beta": 111.98}, "sites": [["Ba", "4a", 0, 0.1255, 0], ["Be", "4a", 0.0933, 0.3831, 0.6643], ["P", "4a", 0.4303, 0.1362, 0.8349], ["O", "4a", 0.0075, 0.4354, 0.8029], ["O", "4a", 0.0871, 0.2067, 0.3406], ["O", "4a", 0.2148, 0.1767, 0.7023], ["O", "4a", 0.3985, 0.1256, 0.9951], ["F", "4a", 0.2468, 0.4558, 0.153]], "relaxed_in": "r²SCAN", "starting_structure": "a measured one from the Crystallography Open Database", "slab": {"atoms": 160, "thickness_A": 23.4, "surface_cell": {"a": 9.07, "b": 9.74, "gamma": 74.7}}}, "ground_state": {"method": "r²SCAN", "program": "dft", "energy_above_hull_meV_per_atom": 0, "magnetic_order": "none"}, "notes_on_the_results": {"notes": ["Those differ slightly, which adds to the error of any difference between the runs, and can by itself fail a check.", "As cut, the slab has an electric field inside, from a polar cut or from charge that passes between its sides, and it wasn't relaxed. Another termination of this face needn't have one. Such a field tilts a slab's levels, and makes its energy depend on its thickness. So its figures are unreliable, and none is given as a value.", "The remaining notes are on the crystal's structure and ground state.", "The crystal's relaxation began in space group P1 with 16 atoms in the primitive cell, and ended within 0.03 Å of the higher symmetry of space group Cc."], "on_the_method": {"known_error": "None applies, since it gives no value."}}, "run_times": {"this_property": ["The learned potential PET-OMat, first guess at the structure, which DFT may not use (16 atoms): 18 s on 4 vCPUs (AMD EPYC).", "The learned potential PET-OMat, screening and relaxations of candidate slabs, 5 runs (at most 128 atoms): from 3.0 min (1 face) to 16 min (15 faces) on 16 vCPUs (AMD EPYC), summing to 37 min.", "r²SCAN relaxation in a fixed cell, 2 runs (6 k-points, cell with vacuum): 35 s (48 atoms, 6 steps) and 61 s (80 atoms, 9 steps) on 16 vCPUs (AMD EPYC).", "r²SCAN single point, 18 runs: from 6 s (32 atoms, 3×3×3 k-mesh) to 4.8 min (96 atoms, 64 k-points, cell with vacuum) on 16 vCPUs (AMD EPYC), summing to 29 min.", "r²SCAN single point, 4 runs (16 atoms): from 18 s (63 k-points) to 28 s (90 k-points) on 4 vCPUs (AMD EPYC), summing to 92 s.", "r²SCAN single point with band energies (80 atoms, 9 k-points, bands at 17 k-points, cell with vacuum): 80 s on 16 vCPUs (AMD EPYC).", "r²SCAN single point with band energies, 2 runs (16 atoms, bands at 1 k-point): 13 s (32 k-points) and 16 s (50 k-points) on 4 vCPUs (AMD EPYC).", "HSE06 single point with band energies (16 atoms, 32 k-points, bands at 3 k-points): 23 s on 16 vCPUs (AMD EPYC).", "HSE06 single point (48 atoms, 4 k-points, cell with vacuum): 50 s on 16 vCPUs (AMD EPYC).", "r²SCAN single point, 2 runs (48 atoms, cell with vacuum): 82 s (25 k-points) and 6.4 min (144 k-points) on 16 vCPUs (AMD EPYC).", "Together these used 21 vCPU-hours.", "These runs were for 7 cuts of its faces together."]}}